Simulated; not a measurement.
{"formula": "KAsF6", "space_group": "R-3m", "property": "infrared spectrum", "method": {"name": "r²SCAN, from the harmonic vibrations at Γ and the Born charges", "program": "dft", "known_error": "In our tests of r²SCAN on 200 measured infrared and Raman lines of 41 crystals, half of the frequencies were within 1.6% and nine in ten within 7%, soft ones worst, but no intensity was compared with a measurement."}, "notes": ["By symmetry, the optical modes are 2A1g + 3Eg, seen in Raman spectra alone; 3A2u + 4Eu, seen in infrared spectra alone; and A1u + A2g, seen in neither.", "Only a few kinds of bond are examined in naming a mode's motion, so it may also stretch others.", "The lines are at their harmonic, transverse frequencies, and a negative one is imaginary. Stability away from Γ wasn't calculated. Intensities are areas, averaged over directions and for a mole of the formula as it's written. A relative one has the largest as 100, and is null where symmetry forbids the line. Brackets give the direction of the field that is absorbed. Only the main shares of the kinetic energy are given.", "The remaining notes are on the crystal's structure and ground state.", "A measured crystal that otherwise matches it is reported with a distortion to a lower symmetry, which the calculated one lacks.", "The gap of a halide in r²SCAN is typically 25 to 35% too narrow, by our tests."], "caution": "Some of these results are doubtful; see the notes after them.", "values": {"infrared_active_lines": 7, "strongest_line_cm-1": null, "as_calculated_for_the_unstable_structure": {"strongest_line_cm-1": 676, "its_intensity_km_per_mol": 619, "total_intensity_km_per_mol": 1438, "highest_polar_longitudinal_frequency_cm-1": 734, "lines": [{"frequency_cm-1": -39, "symmetry": "A2g", "relative_intensity": null, "raman_active": false, "kinetic_energy": "F 100%", "motion": "turns AsF₆ groups"}, {"frequency_cm-1": 83, "symmetry": "Eg", "relative_intensity": null, "raman_active": true, "kinetic_energy": "F 100%", "motion": "turns AsF₆ groups"}, {"frequency_cm-1": 93, "symmetry": "Eu (⊥ c)", "relative_intensity": 16, "raman_active": false, "kinetic_energy": "K 83%"}, {"frequency_cm-1": 126, "symmetry": "A2u (∥ c)", "relative_intensity": 11, "raman_active": false, "kinetic_energy": "K 82%"}, {"frequency_cm-1": 248, "symmetry": "Eu (⊥ c)", "relative_intensity": 0, "raman_active": false, "kinetic_energy": "F 100%", "motion": "bends AsF₆ groups"}, {"frequency_cm-1": 250, "symmetry": "A1u", "relative_intensity": null, "raman_active": false, "kinetic_energy": "F 100%", "motion": "bends AsF₆ groups"}, {"frequency_cm-1": 362, "symmetry": "A1g", "relative_intensity": null, "raman_active": true, "kinetic_energy": "F 100%", "motion": "bends AsF₆ groups"}, {"frequency_cm-1": 364, "symmetry": "Eg", "relative_intensity": null, "raman_active": true, "kinetic_energy": "F 100%", "motion": "bends AsF₆ groups"}, {"frequency_cm-1": 369, "symmetry": "Eu (⊥ c)", "relative_intensity": 35, "raman_active": false, "kinetic_energy": "F 67%, As 33%", "motion": "bends AsF₆ groups"}, {"frequency_cm-1": 391, "symmetry": "A2u (∥ c)", "relative_intensity": 20, "raman_active": false, "kinetic_energy": "F 65%, As 34%", "motion": "bends AsF₆ groups"}, {"frequency_cm-1": 565, "symmetry": "Eg", "relative_intensity": null, "raman_active": true, "kinetic_energy": "F 100%", "motion": "stretches As–F antisymmetrically"}, {"frequency_cm-1": 673, "symmetry": "A1g", "relative_intensity": null, "raman_active": true, "kinetic_energy": "F 100%", "motion": "stretches As–F symmetrically"}, {"frequency_cm-1": 676, "symmetry": "Eu (⊥ c)", "relative_intensity": 100, "raman_active": false, "kinetic_energy": "F 71%, As 29%", "motion": "stretches As–F antisymmetrically"}, {"frequency_cm-1": 679, "symmetry": "A2u (∥ c)", "relative_intensity": 50, "raman_active": false, "kinetic_energy": "F 71%, As 29%", "motion": "stretches As–F antisymmetrically"}]}}, "structure": {"cell": {"a": 7.376, "c": 7.153}, "sites": [["K", "3a", 0, 0, 0], ["As", "3b", 0, 0, 0.5], ["F", "18h", 0.1104, 0.8896, 0.6424]], "relaxed_in": "r²SCAN", "starting_structure": "a calculated one from the Materials Project"}, "measured": ["The measured highest infrared-active phonon that isn't an LO mode is 703 cm⁻¹, by infrared absorption, on a powder in a KBr pellet, for the crystal whose published structure has space group R-3 (Lawless, NASA CR-72640, 1970).", "A measured frequency includes anharmonicity, which a harmonic one leaves out, and a mode that the measurement doesn't see can lie higher."], "ground_state": {"method": "r²SCAN", "program": "dft", "energy_above_hull_meV_per_atom": 0, "magnetic_order": "none"}, "notes_on_the_results": {"notes": ["No line or strength counts as a value, since the structure is unstable.", "The Born charges, as means over directions and each element's atoms, are 1.24 for K, 3.84 for As and −0.85 for F. A line's dipole needn't follow from the mean Born charges, since their principal values run from −1.28 to −0.60 for F.", "An imaginary frequency means that in r²SCAN the crystal would distort along that vibration. Moving the atoms along the vibration at 39i cm⁻¹ would lower the space group to R-3."]}, "run_times": {"this_property": ["r²SCAN DFPT Γ-point phonons, permittivity and Born charges with their ground state (8 atoms, 100 k-points, further k-points of its own for the field's response): 16 s on 16 vCPUs (AMD EPYC)."]}}